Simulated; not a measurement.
{"formula": "LiFe2Br8", "space_group": "P-1", "property": "Bader charges", "method": {"name": "r²SCAN+U+rVV10 (U = 2.5 eV on Fe), with Bader's analysis of the density", "program": "our DFT code", "known_error": "In our tests on over 100 crystals, our DFT code's and VASP's mean charges of an element differed by 0.01 e in the median, and by about 0.3 e at most, in perchlorates, where our DFT code's match a calculation with all the electrons."}, "notes": ["Sites are numbered by element in the order of the structure's list, and are given only where an element's atoms differ by 0.05 e or more.", "A Bader charge is not an oxidation state: in a salt it's usually smaller, and in an alloy it also counts how the atoms share the space.", "Our own script averages the atoms' charges, and gives any maximum of the density on a bond between two like atoms of a non-metal or metalloid to those atoms.", "The remaining notes are on the crystal's structure and ground state.", "In our tests on five chlorides and bromides, the gap in r²SCAN with a U was up to 1.5 eV too narrow.", "r²SCAN+U+rVV10 can choose the wrong magnetic order, or give one to a crystal that really has none."], "caution": "The crystal's structure or ground state is in some doubt; see the notes after the results.", "structure": {"cell": {"a": 6.322, "b": 6.703, "c": 7.939, "alpha": 91.05, "beta": 96.1, "gamma": 96.2}, "sites": [["Li", "1a", 0, 0, 0], ["Fe", "2i", 0.3437, 0.8186, 0.7503], ["Br", "2i", 0.1956, 0.6308, 0.499], ["Br", "2i", 0.2325, 0.6711, 0.9937], ["Br", "2i", 0.2337, 0.141, 0.7547], ["Br", "2i", 0.29, 0.1687, 0.2688]], "relaxed_in": "r²SCAN+U+rVV10 (U = 2.5 eV on Fe)", "starting_structure": "a calculated one from the Alexandria database"}, "values": {"mean_charges_e": {"Li": 0.91, "Fe": 1.4, "Br": -0.46}, "charges_of_unlike_sites_e": {"Br1": -0.26, "Br2": -0.53, "Br3": -0.54, "Br4": -0.53}, "mean_basin_volumes_Å3": {"Li": 4.0, "Fe": 12.3, "Br": 37.9}}, "ground_state": {"method": "r²SCAN+U+rVV10", "program": "our DFT code", "energy_above_hull_meV_per_atom": 94, "magnetic_order": "antiferromagnetic"}, "notes_on_the_results": {"notes": ["The remaining notes are on the crystal's structure and ground state.", "The crystal's relaxation began in space group C2/m with 11 atoms in the primitive cell, and didn't keep that symmetry.", "The pattern of the opposed spins is in doubt, since the order that was lowest in rougher runs seems to lack a change of structure by which the ground state gained."]}, "run_times": {"this_property": ["Our DFT code, r²SCAN+U+rVV10 single point with Bader charges (22 atoms, 64 k-points, spin-polarised): 2.4 min on 16 vCPUs (Intel Xeon)."]}}